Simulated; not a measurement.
{"formula": "Ba3PdAu", "space_group": "Amm2", "property": "Mössbauer parameters", "of": {"nucleus": "197Au"}, "method": {"name": "r²SCAN", "program": "dft", "known_error": "Those of linear gold(I) were 11 to 38% too small, and those of square-planar gold(III) up to 1.9 mm/s off, most of all where the measured one is near zero."}, "notes": ["Spin–orbit coupling is left out, which can move the gradients at and beside Au. In our tests it moved some heavy elements' by next to nothing, and Bi's in Bi₂Se₃ by over half.", "The line was fitted to shifts from −1.47 to +2.45 mm/s, so one outside that range may be further off."], "values": {"sites": {"Au1": {"isomer_shift_mm_per_s": null, "quadrupole_splitting_mm_per_s": -1.8, "Vzz_1e21_V_per_m2": -16.9, "asymmetry": 0.17, "Vzz_axis": "along c"}, "Au2": {"isomer_shift_mm_per_s": null, "quadrupole_splitting_mm_per_s": 0.57, "Vzz_1e21_V_per_m2": 5.26, "asymmetry": 0.42, "Vzz_axis": "along c"}}}, "structure": {"cell": {"a": 4.439, "b": 15.736, "c": 11.413}, "sites": [["Ba", "4d", 0, 0.1226, 0], ["Ba", "4d", 0, 0.1244, 0.3503], ["Ba", "4e", 0.5, 0.1457, 0.6804], ["Pd", "4e", 0.5, 0.2486, 0.4282], ["Au", "2a", 0, 0, 0.751], ["Au", "2b", 0.5, 0, 0.1784]], "relaxed_in": "r²SCAN", "starting_structure": "a calculated one from the Alexandria database"}, "ground_state": {"method": "r²SCAN", "program": "dft", "energy_above_hull_meV_per_atom": 65, "magnetic_order": "none"}, "notes_on_the_results": {"notes": ["The parameters are for atoms at rest. Velocities are for the γ ray of 77.3 keV. The splitting has the sign of eQVzz, for the ground level's tabulated quadrupole moment Q of +547 mb (Stone, IAEA, INDC(NDS)-0833, 2021). A site's number counts its element's sites in the structure's order.", "At Au1 the isomer shift comes out as +7.86 mm/s.", "At Au2 the isomer shift comes out as +7.16 mm/s.", "By Löwdin's projections in the DFT code, Au1's d orbitals hold 9.72 electrons, and dxy + dx²−y² − (dxz + dyz)/2 − dz² is −0.02, with z along the axis of Vzz; Au2's d orbitals hold 9.75 electrons, and dxy + dx²−y² − (dxz + dyz)/2 − dz² is 0.00, with z along the axis of Vzz. These counts move charge from anions to cations, so they compare only between sites with like neighbours, and to about 0.03 electron. A positive imbalance makes Vzz more positive, but uneven p orbitals, which aren't counted, often outweigh it.", "The isomer shift is against a source in Pt, from the density at the nucleus by a straight line that is fitted to the measured shifts of 12 sites. It misses those by nearly a fifth of their range, so the shift isn't given as a value."]}, "run_times": {"this_property": ["r²SCAN single point with electric field gradients (10 atoms, 1,080 k-points): 1.7 min on 16 vCPUs (Intel Xeon).", "r²SCAN single point with electric field gradients on a coarser k-mesh as a check (10 atoms, 480 k-points): 4.5 min on 4 vCPUs (Intel Xeon).", "r²SCAN single point (10 atoms, 275 k-points): 58 s on 16 vCPUs (Intel Xeon).", "Together these used 61 vCPU-minutes."]}}